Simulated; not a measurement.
{"formula": "CaSeO4", "space_group": "P2_1/c", "property": "band gap", "method": {"name": "HSE06, without phonons or spin–orbit coupling, but for the values that name the coupling", "program": "dft"}, "notes": ["Coordinates of k are in the reciprocal axes of the conventional cell.", "The remaining notes are on the crystal's structure and ground state.", "A crystal with this formula and space group has been made, but this one began from another, predicted structure, and needn't have the same arrangement of atoms."], "caution": "The crystal's structure or ground state is in some doubt; see the notes after the results.", "structure": {"cell": {"a": 6.901, "b": 6.005, "c": 9.687, "beta": 121.35}, "sites": [["Ca", "4e", 0.1967, 0.1382, 0.3628], ["Se", "4e", 0.2308, 0.7012, 0.5545], ["O", "4e", 0.0026, 0.6875, 0.8949], ["O", "4e", 0.1754, 0.687, 0.7001], ["O", "4e", 0.2953, 0.0402, 0.0143], ["O", "4e", 0.4317, 0.6151, 0.0958]], "relaxed_in": "r²SCAN", "starting_structure": "a calculated one from the Alexandria database"}, "values": {"band_gap_eV": 6.02, "gap_type": "indirect", "valence_top_at": "zone-boundary point k = (0.5, 0, 0)", "conduction_bottom_at": "Γ", "least_direct_gap_eV": 6.16, "least_direct_gap_at": "Γ", "band_gap_with_spin_orbit_eV": 6.02}, "ground_state": {"method": "r²SCAN", "program": "dft", "energy_above_hull_meV_per_atom": 31, "band_gap_eV": 4.72, "magnetic_order": "none"}, "notes_on_the_results": {"notes": ["Spin–orbit coupling doesn't change the gap in r²SCAN on this structure, and so is taken not to change HSE06's.", "The remaining notes are on the crystal's structure and ground state.", "The crystal lies 31 meV per atom above another structure of this formula, one from the Materials Project in space group Cmce."], "on_the_method": {"known_error": "In our tests on 19 crystals other than halides to which it gave over 6 eV, HSE06 missed the measured gap, mostly an edge of absorption, by 0.65 eV on average, and was usually too narrow."}}, "run_times": {"this_property": ["HSE06 single point with band energies (24 atoms, 18 k-points, bands at 6 k-points): 39 s on 16 vCPUs (Intel Xeon).", "r²SCAN+SOC single point with band energies (24 atoms, 36 k-points, with a search for the band edges over many further k-points): 28 s on 16 vCPUs (Intel Xeon).", "Together these used 18 vCPU-minutes.", "Of these, the runs added for a study of the band edges with spin–orbit coupling (methods run: r²SCAN+SOC) used 7.5 vCPU-minutes.", "A calculation may also rest on runs that weren't added for it."]}}